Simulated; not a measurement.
{"formula": "NiRu2Ir6", "space_group": "C2/m", "property": "band gap", "method": {"name": "HSE06, without phonons or spin–orbit coupling", "program": "dft", "known_error": "In our tests HSE06 closed several narrow gaps, of up to 0.3 eV, and an optical one of 0.75 eV. A zero can also be false where the real crystal has a lower symmetry."}, "structure": {"cell": {"a": 8.509, "b": 3.791, "c": 8.057, "beta": 108.5}, "sites": [["Ni", "2a", 0, 0, 0], ["Ru", "4i", 0.3324, 0, 0.7813], ["Ir", "4i", 0.0004, 0, 0.3312], ["Ir", "4i", 0.3292, 0, 0.4408], ["Ir", "4i", 0.3328, 0, 0.1073]], "relaxed_in": "r²SCAN", "starting_structure": "a calculated one from the Alexandria database"}, "values": {"band_gap_eV": 0.0, "band_gap_with_spin_orbit_eV": null}, "ground_state": {"method": "r²SCAN", "program": "dft", "energy_above_hull_meV_per_atom": 30, "band_gap_eV": 0.0, "band_gap_with_spin_orbit_eV": 0.0, "magnetic_order": "none"}, "notes_on_the_results": {"notes": ["HSE06 with spin–orbit coupling wasn't run, since so plain a metal would have no gap with it either."]}, "run_times": {"this_property": ["HSE06 single point with band energies (9 atoms, 144 k-points, bands at 13 k-points): 35 s on 16 vCPUs (AMD EPYC)."]}}